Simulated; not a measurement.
{"formula": "Sr2Cu3ZnSn4", "space_group": "P-4m2", "property": "orbital make-up of the electronic states", "method": {"name": "r²SCAN, with Löwdin's projections of the states", "program": "our DFT code", "known_error": "In our tests on 61 crystals, our DFT code and VASP agreed within 0.05 eV on a centre and 1 point on a share nine times in ten, but another choice of orbitals often changes a share by 10 to 60% of itself, and typically moves a centre by 0.1 eV, or by 0.3 for an early metal's d and 0.7 for a metal's p."}, "notes": ["Our DFT code projects the states on free atoms' orbitals, made orthogonal by Löwdin's method, and our own script averages over energy, so counts and shares are approximate.", "A shell's centre is the mean energy of the middle 80% of its filled states, over all its element's atoms, and its marks are the means around their 10% and 90% points. Its count includes its share of the bonds, so a formally empty shell has one too.", "In our tests against measurement (in arXiv:1505.05245 and arXiv:2007.11150), r²SCAN put the d states of Zn and Cd 1.6 to 3.2 eV too high.", "Energies are from the Fermi level, and states are counted down to −12 eV, or −17 for Zn 3d, Sn 5s and Sn 5p. A shell may have gaps between its marks, so its centre is a mean and needn't be a level. Weight in a distant band can pull a mark far out, and the centre too.", "Densities of states are of both spins, and are converged to about 5%, except beside narrow peaks and in dips. Those at the Fermi level are averaged over about 0.1 eV, so beside a steep edge they take in its tail.", "The rest of the states lies in shells that aren't named, such as most elements' outer s, or in no orbital, as between the atoms. Most metals' empty p shells aren't projected on, so their neighbours' counts and shares take in part of that weight.", "The empty d shell of Sr is projected on for the shares, and not for the counts.", "The d shell of Sr is wide enough to take in part of the neighbours' states, so its weight at the Fermi level can be too high.", "These states are calculated without spin–orbit coupling, which would split Sn 5p."], "structure": {"cell": {"a": 4.51, "c": 11.065}, "sites": [["Sr", "2g", 0, 0.5, 0.2457], ["Cu", "1a", 0, 0, 0], ["Cu", "2g", 0, 0.5, 0.6331], ["Zn", "1b", 0.5, 0.5, 0], ["Sn", "1c", 0.5, 0.5, 0.5], ["Sn", "1d", 0, 0, 0.5], ["Sn", "2g", 0, 0.5, 0.8674]], "relaxed_in": "r²SCAN", "starting_structure": "a calculated one from the Alexandria database"}, "values": {"filled_shells": {"Cu 3d": {"electrons_per_atom": 9.8, "centre_eV": -3.15, "lower_mark_eV": -3.8, "upper_mark_eV": -2.3}, "Zn 3d": {"electrons_per_atom": 10.0, "centre_eV": -7.58, "lower_mark_eV": -8.0, "upper_mark_eV": -7.2}, "Sn 5s": {"electrons_per_atom": 1.6, "centre_eV": -7.42, "lower_mark_eV": -9.6, "upper_mark_eV": -2.5}, "Sn 5p": {"electrons_per_atom": 3.5, "centre_eV": -2.63, "lower_mark_eV": -5.9, "upper_mark_eV": -0.6}}, "states_at_the_fermi_level_per_eV_per_atom": 0.37, "mean_states_per_eV_per_atom_in_ranges_from_the_fermi_level": {"−1.5 to 0 eV": 0.46, "−0.3 to 0 eV": 0.35, "0 to 0.3 eV": 0.36, "0 to 1.5 eV": 0.26}, "shares_at_the_fermi_level_percent": {"Sn 5p": 56, "Sr 4d": 18, "Cu 3d": 10, "Sn 5s": 6, "the rest": 9}, "states_at_the_fermi_level_per_eV_per_atom_of_its_element": {"Sr 4d": 0.33, "Cu 3d": 0.13, "Zn 3d": 0.013, "Sn 5s": 0.057, "Sn 5p": 0.52}}, "ground_state": {"method": "r²SCAN", "program": "our DFT code", "energy_above_hull_meV_per_atom": 22, "magnetic_order": "none"}, "notes_on_the_results": {"notes": ["Within 1.5 eV of the Fermi level the density of states, per eV and atom and averaged over about 0.1 eV, is highest (0.58) at −1.40 eV. Within 1.5 eV of the Fermi level it is lowest (0.12) at +0.95 eV."]}, "run_times": {"this_property": ["Our DFT code, r²SCAN single point with density of states, 2 runs (10 atoms, 256 k-points, 1,350-point k-mesh for the density of states): 34 to 43 s each on 16 vCPUs (AMD EPYC).", "Of these, the runs added for the analysis of the shells (methods run: r²SCAN) used 9.1 vCPU-minutes.", "Of these, the runs added for the analysis of the Fermi level (methods run: r²SCAN) used 11 vCPU-minutes.", "A calculation may also rest on runs that weren't added for it."]}}